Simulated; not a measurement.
{"material": "amorphous SiO₂/largely crystalline HfO₂ with an oxide layer of 75% Lu and 25% Sr", "family": "dipole layers between amorphous silica and largely crystalline hafnia", "design": {"dopant": "Lu", "codopant": "Sr", "share": 25}, "added_cations_1e14_per_cm2": {"Lu": 5.44, "Sr": 1.81}, "method": "Learned potentials made this structure. NEP89 quenched the two films, and PET-MAD relaxed them, and then, with every mass set to 25 u, melted the middle of the stack at 5000 K, held it at 3200 K for 4.5 ps, cooled it to 1400 K in 9 ps and then to 100 K, and relaxed it. r²SCAN at 500 eV (PAW, Γ point, dipole correction) then relaxed it for up to 12 steps, towards 0.12 eV/Å. Atoms tagged 0 stayed where the potentials put them, and those tagged 2 moved as one body. The undoped stacks' and crystalline oxides' values were calculated beforehand in the DFT code, with the same PAW files. A threshold shift is the vacuum step of a blank, which is the same stack with a layer of HfO₂, less this stack's.", "check_against_measurements": "This method missed its check: for six elements, differences between mean shifts were 0.32 V off, where 0.25 was allowed and predicting no change gives 0.44. That supports a large change's direction, and not its size. The other quantities are unchecked. No measured shift was compared for Lu. Measured with Sr alone, in other stacks: the most negative of five caps of unknown dose (Kirsch et al., Applied Physics Letters, 2008), whose shifts were 0.25 to 0.6 V in size (Sivasubramani et al., VLSI Symposium 2007).", "limits": "There is no silicon channel, gate metal or fixed charge, and the layer was put at the interface by hand. The potentials have no explicit long-range electrostatics. PET-MAD's energies favour large dipoles more than r²SCAN's do, so it probably exaggerates differences between layers. The slab's free faces can set its gap. The melt's height is fixed by an assumed volume for each oxide, which the added thickness mostly repeats.", "note": "This is one small glass. Its step scatters from glass to glass by 0.6 to 1.2 V, depending on the layer, so only the mean of many is a prediction. A state's shares are as the DFT code divides it among the atoms, and another division would give other shares.", "zero_of_the_shifts": "The blank only adds HfO₂ to HfO₂, which should shift nothing, yet its vacuum step lies 0.26 ± 0.05 V from that of the stack with no layer, for an unknown cause. So the zero of these shifts is unsure by about that much, and those from the blank were mostly more negative than the measured ones.", "threshold_shift_of_all_cells_V": {"mean": -0.418, "standard_error": 0.079, "cells": 126, "mean_from_the_stack_with_no_layer": -0.154}, "r2SCAN": {"vacuum_step_hafnia_less_silica_eV": -2.477, "slab_gap_eV": 2.675, "highest_filled_state_shares": {"O": 0.95, "Si": 0.04, "Hf": 0.0, "Lu": 0.0, "Sr": 0.02}, "lowest_empty_state_shares": {"O": 0.43, "Si": 0.0, "Hf": 0.5, "Lu": 0.04, "Sr": 0.03}, "threshold_shift_V": 1.509, "largest_force_left_eV_per_angstrom": 0.098, "dopants": {"Lu": {"effective_coordination_number": 5.21, "oxygen_bond_angstrom": 2.216, "share_of_its_oxygens_on_Si": 0.26, "share_of_its_oxygens_on_Hf": 0.74}, "Sr": {"effective_coordination_number": 3.98, "oxygen_bond_angstrom": 2.486, "share_of_its_oxygens_on_Si": 0.56, "share_of_its_oxygens_on_Hf": 0.33}}, "Si_O_Si_bridges": 43, "oxygens_on_one_Si": 10, "O_O_bonds": 0}, "structure_from_the_learned_potentials": {"cell_angstrom": [10.5, 10.5, 29.0], "elements": "O O O Si O O Si O O Si Si Si O O Si Si O Si O Si O Si Si Si O O Si O Si O O O Si Si O O Si O O Si O O Si O O O O O O O O O O Si O Si Si O O Si O O O O O O O O Si O O O O Hf Hf O O O O O O O O Hf Hf O O Hf O O O Hf O O O O Hf Hf O O O O Hf O Hf O O O Hf O Hf Hf O O O O O Hf Hf Hf O O O Hf Hf O O Hf O Hf O O O Hf O Hf O O O O Hf O Hf O O Lu Lu Lu O Lu Sr O O O Sr O O O Lu O Lu O O", "tags": "0110111100111100010000100000110111010111101111010000110011100111100010102121122122212112121111111122221112222122121112211221221112222211211222111111111111111111111", "positions_angstrom": [[9.99, 1.163, 5.278], [6.464, 1.825, 10.262], [2.116, 5.224, 12.48], [6.334, 0.602, 7.068], [10.32, 8.533, 9.245], [7.601, 6.009, 12.707], [8.933, 5.713, 13.587], [8.582, 0.241, 13.476], [8.33, 4.993, 7.771], [7.31, 4.896, 9.035], [7.614, 2.686, 11.004], [4.015, 9.044, 9.423], [5.005, 10.165, 10.129], [8.952, 1.774, 11.306], [10.016, 8.405, 7.659], [2.273, 7.023, 6.888], [2.165, 5.665, 5.99], [7.368, 6.921, 11.384], [5.89, 4.426, 8.354], [10.462, 2.546, 6.067], [2.137, 4.033, 8.06], [7.879, 7.685, 5.845], [3.628, 4.958, 11.908], [8.198, 4.75, 6.154], [9.816, 9.944, 7.158], [5.176, 10.099, 6.516], [4.969, 8.501, 6.738], [7.59, 0.715, 6.05], [5.618, 3.11, 13.289], [7.032, 6.172, 9.986], [8.616, 7.689, 7.282], [4.283, 3.599, 12.47], [0.849, 5.824, 11.66], [8.779, 0.248, 11.894], [2.608, 6.528, 8.413], [8.054, 3.856, 10.019], [9.007, 10.452, 5.833], [10.076, 5.309, 12.491], [3.494, 4.845, 10.287], [6.477, 0.238, 9.967], [5.86, 2.162, 16.557], [3.49, 7.952, 6.294], [4.613, 7.806, 12.014], [8.757, 7.697, 11.169], [7.566, 10.127, 11.007], [5.515, 1.629, 13.896], [8.546, 9.016, 5.081], [10.42, 0.299, 18.056], [6.987, 0.029, 8.433], [0.841, 7.789, 6.937], [8.214, 6.169, 5.311], [1.482, 3.083, 5.707], [3.742, 8.019, 10.678], [3.944, 9.067, 14.747], [6.249, 7.796, 6.0], [5.566, 3.624, 6.956], [2.306, 5.157, 9.219], [6.198, 7.96, 11.714], [2.711, 9.732, 8.867], [2.477, 4.132, 6.475], [10.492, 2.224, 7.65], [6.958, 3.228, 12.357], [4.209, 8.877, 13.149], [0.799, 7.463, 11.536], [4.458, 6.238, 12.431], [5.664, 2.043, 7.268], [4.088, 3.887, 6.327], [4.992, 8.235, 8.327], [10.155, 8.377, 10.853], [6.736, 4.058, 5.907], [0.945, 5.275, 10.128], [9.41, 3.754, 5.724], [3.558, 0.403, 21.905], [9.162, 0.393, 19.754], [2.145, 5.66, 22.39], [2.369, 5.696, 20.263], [2.465, 9.16, 20.176], [8.766, 2.161, 23.869], [8.768, 9.157, 23.871], [10.315, 7.405, 17.837], [1.03, 0.41, 22.105], [6.281, 3.911, 22.105], [0.708, 9.161, 23.917], [6.466, 5.832, 18.35], [10.062, 0.409, 23.497], [7.665, 9.132, 20.306], [2.538, 7.198, 18.181], [2.146, 9.16, 22.39], [2.619, 0.434, 18.083], [8.767, 5.661, 23.872], [7.666, 0.312, 18.365], [8.961, 3.877, 19.726], [7.683, 5.822, 16.576], [10.208, 9.089, 19.987], [10.238, 4.01, 17.966], [5.266, 4.879, 17.073], [3.814, 7.368, 19.798], [6.482, 1.95, 18.47], [8.809, 7.404, 21.912], [3.516, 9.158, 23.863], [8.81, 0.405, 21.914], [0.708, 2.161, 23.918], [9.082, 7.419, 19.838], [5.136, 0.252, 18.186], [1.108, 5.611, 18.424], [6.282, 0.412, 22.104], [3.557, 3.907, 21.907], [1.029, 3.91, 22.102], [4.81, 7.41, 23.492], [5.202, 9.891, 15.48], [7.398, 9.161, 22.397], [2.144, 2.161, 22.389], [4.9, 2.317, 19.638], [5.956, 2.16, 23.918], [7.742, 7.628, 18.284], [1.417, 5.447, 16.359], [7.66, 2.159, 20.248], [4.809, 0.409, 23.49], [10.062, 3.909, 23.496], [7.113, 3.887, 15.935], [2.449, 2.105, 20.249], [1.031, 7.409, 22.104], [6.283, 7.411, 22.106], [3.668, 3.93, 19.863], [4.81, 3.91, 23.491], [5.956, 5.66, 23.919], [2.491, 4.03, 18.283], [6.361, 9.172, 18.726], [8.328, 9.328, 15.975], [7.396, 2.161, 22.396], [3.515, 2.158, 23.86], [3.516, 5.661, 23.861], [0.709, 5.659, 23.916], [10.062, 7.409, 23.496], [10.128, 2.2, 19.88], [8.82, 7.51, 16.378], [3.559, 7.406, 21.905], [4.905, 5.549, 19.78], [10.158, 5.668, 19.894], [8.807, 3.908, 21.914], [7.397, 5.661, 22.398], [5.956, 9.162, 23.918], [3.749, 0.409, 19.779], [8.793, 4.447, 14.593], [1.214, 2.224, 16.121], [1.206, 9.134, 18.448], [3.928, 0.94, 16.293], [7.055, 0.585, 15.032], [7.642, 5.69, 20.159], [0.042, 3.907, 15.848], [10.349, 0.358, 15.396], [2.702, 10.072, 15.148], [4.95, 9.143, 20.14], [7.431, 3.805, 18.25], [0.842, 0.662, 9.021], [5.207, 7.51, 18.179], [10.154, 9.922, 11.423], [8.378, 2.237, 15.81], [1.151, 2.122, 18.319], [9.391, 6.956, 14.538], [3.536, 6.03, 16.513], [5.858, 4.182, 14.476], [3.785, 7.595, 15.342]]}, "structure_after_r2SCAN": {"cell_angstrom": [10.5, 10.5, 29.0], "elements": "O O O Si O O Si O O Si Si Si O O Si Si O Si O Si O Si Si Si O O Si O Si O O O Si Si O O Si O O Si O O Si O O O O O O O O O O Si O Si Si O O Si O O O O O O O O Si O O O O Hf Hf O O O O O O O O Hf Hf O O Hf O O O Hf O O O O Hf Hf O O O O Hf O Hf O O O Hf O Hf Hf O O O O O Hf Hf Hf O O O Hf Hf O O Hf O Hf O O O Hf O Hf O O O O Hf O Hf O O Lu Lu Lu O Lu Sr O O O Sr O O O Lu O Lu O O", "tags": "0110111100111100010000100000110111010111101111010000110011100111100010102121122122212112121111111122221112222122121112211221221112222211211222111111111111111111111", "positions_angstrom": [[9.99, 1.163, 5.278], [6.42, 1.794, 10.264], [2.124, 5.221, 12.456], [6.334, 0.602, 7.068], [10.315, 8.501, 9.248], [7.58, 5.907, 12.621], [8.887, 5.567, 13.504], [8.582, 0.105, 13.459], [8.33, 4.993, 7.771], [7.31, 4.896, 9.035], [7.544, 2.676, 11.013], [4.009, 8.993, 9.43], [4.992, 10.11, 10.151], [8.872, 1.773, 11.384], [10.016, 8.405, 7.659], [2.273, 7.023, 6.888], [2.165, 5.665, 5.99], [7.363, 6.906, 11.363], [5.89, 4.426, 8.354], [10.462, 2.546, 6.067], [2.137, 4.033, 8.06], [7.879, 7.685, 5.845], [3.606, 4.858, 11.861], [8.198, 4.75, 6.154], [9.816, 9.944, 7.158], [5.176, 10.099, 6.516], [4.969, 8.501, 6.738], [7.59, 0.715, 6.05], [5.492, 2.947, 13.224], [7.044, 6.207, 9.941], [8.616, 7.689, 7.282], [4.142, 3.444, 12.431], [0.838, 5.802, 11.65], [8.75, 0.212, 11.874], [2.608, 6.528, 8.413], [8.014, 3.852, 10.047], [9.007, 10.452, 5.833], [10.08, 5.204, 12.456], [3.47, 4.765, 10.25], [6.45, 0.21, 9.957], [5.818, 1.872, 16.413], [3.49, 7.952, 6.294], [4.606, 7.664, 11.974], [8.751, 7.696, 11.206], [7.55, 10.097, 10.982], [5.494, 1.428, 13.74], [8.546, 9.016, 5.081], [10.3, 0.019, 17.92], [6.987, 0.029, 8.433], [0.841, 7.789, 6.937], [8.214, 6.169, 5.311], [1.482, 3.083, 5.707], [3.761, 7.904, 10.634], [3.87, 8.755, 14.731], [6.249, 7.796, 6.0], [5.566, 3.624, 6.956], [2.294, 5.156, 9.203], [6.189, 7.923, 11.763], [2.698, 9.67, 8.887], [2.477, 4.132, 6.475], [10.492, 2.224, 7.65], [6.832, 3.229, 12.337], [4.058, 8.651, 13.124], [0.772, 7.443, 11.572], [4.535, 6.077, 12.347], [5.664, 2.043, 7.268], [4.088, 3.887, 6.327], [4.992, 8.235, 8.327], [10.146, 8.364, 10.852], [6.736, 4.058, 5.907], [0.935, 5.277, 10.114], [9.41, 3.754, 5.724], [3.428, 0.131, 21.76], [9.036, 0.111, 19.603], [2.016, 5.388, 22.245], [2.225, 5.42, 20.11], [2.335, 8.879, 20.031], [8.636, 1.889, 23.724], [8.638, 8.885, 23.726], [10.187, 7.121, 17.696], [0.901, 0.138, 21.959], [6.152, 3.639, 21.96], [0.579, 8.889, 23.771], [6.312, 5.565, 18.275], [9.932, 0.137, 23.352], [7.543, 8.88, 20.168], [2.424, 6.888, 18.009], [2.017, 8.888, 22.245], [2.494, 0.162, 17.968], [8.637, 5.389, 23.727], [7.538, 0.066, 18.229], [8.849, 3.602, 19.584], [7.425, 5.624, 16.438], [10.092, 8.81, 19.846], [10.116, 3.703, 17.833], [5.068, 4.507, 17.135], [3.68, 7.108, 19.652], [6.36, 1.704, 18.36], [8.68, 7.132, 21.767], [3.387, 8.886, 23.718], [8.68, 0.133, 21.768], [0.578, 1.889, 23.772], [8.965, 7.147, 19.706], [5.012, 0.015, 18.073], [0.972, 5.329, 18.261], [6.153, 0.14, 21.959], [3.427, 3.635, 21.762], [0.899, 3.638, 21.957], [4.68, 7.138, 23.346], [5.108, 9.653, 15.4], [7.268, 8.889, 22.252], [2.015, 1.889, 22.244], [4.769, 2.06, 19.518], [5.826, 1.888, 23.773], [7.618, 7.368, 18.185], [1.251, 5.118, 16.199], [7.527, 1.898, 20.108], [4.68, 0.137, 23.345], [9.932, 3.637, 23.351], [7.018, 3.657, 15.832], [2.319, 1.843, 20.108], [0.902, 7.137, 21.958], [6.153, 7.139, 21.961], [3.561, 3.69, 19.707], [4.68, 3.638, 23.346], [5.827, 5.388, 23.774], [2.37, 3.752, 18.131], [6.235, 8.917, 18.599], [8.18, 9.088, 15.882], [7.267, 1.889, 22.251], [3.385, 1.886, 23.715], [3.387, 5.389, 23.716], [0.58, 5.387, 23.771], [9.932, 7.137, 23.351], [9.998, 1.918, 19.756], [8.648, 7.267, 16.28], [3.429, 7.134, 21.76], [4.782, 5.316, 19.741], [10.027, 5.392, 19.741], [8.677, 3.636, 21.768], [7.267, 5.389, 22.253], [5.826, 8.89, 23.773], [3.626, 0.152, 19.654], [8.666, 4.288, 14.481], [1.159, 1.906, 15.984], [1.093, 8.846, 18.291], [3.8, 0.675, 16.21], [6.99, 0.376, 14.964], [7.516, 5.408, 20.031], [-0.124, 3.527, 15.696], [10.37, -0.022, 15.248], [2.591, 9.692, 15.186], [4.824, 8.895, 20.014], [7.338, 3.548, 18.105], [0.89, 0.67, 8.986], [5.097, 7.247, 18.098], [10.141, 9.92, 11.399], [8.356, 2.073, 15.704], [1.03, 1.845, 18.206], [9.332, 6.79, 14.479], [3.388, 5.609, 16.321], [5.628, 3.96, 14.491], [3.812, 7.266, 15.295]]}, "run_times": ["melt and quench of 2 cells with the learned potential PET-MAD, 64 runs (163 atoms): 2,035 to 5,457 s each on 4 vCPUs (AMD EPYC, Intel Xeon).", "r²SCAN relaxation, 127 runs (163 atoms): 138 to 1,285 s each on 16 vCPUs (AMD EPYC, Intel Xeon).", "HSE06 single point, 4 runs (163 atoms): 678 to 1,212 s each on 16 vCPUs (Intel Xeon)."]}